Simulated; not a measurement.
{"formula": "NbV5Cr6", "space_group": "Immm", "property": "magnetic ground state among collinear orders", "method": {"name": "r²SCAN", "program": "dft", "known_error": "On metals of V to Ni other than oxides and halides in our tests, it told rightly whether a magnet has a net moment or is an antiferromagnet in 82 of 96, made strong magnets' net moments 14% too large on average, and gave moments to 13 of 22 that have no magnetic order. Its competing phases and elements may have used any of our builds. Put on one zero, their energies agreed within 0.13 meV per atom in nine of ten, but about one magnetic run in fifty ended in another state."}, "notes": ["The moments are spins alone, and a site's is that within a sphere whose radius is about 0.4 of its atom's shortest bond.", "A label such as V1 counts that element's sites, in the structure's order.", "Moments that are too large can reverse the polarisation's sign, as they do in iron.", "r²SCAN puts the magnetic metals Cr, Fe and Co too low in energy beside many of their compounds, so one that has been made can seem unstable, most of all where that element is among its competing phases.", "In our tests r²SCAN made most magnetic metals' net moments too large, a few by over half. A weak moment can be several times too large, and even a large one may not be real."], "caution": "Some of these results are doubtful; see the notes after them.", "structure": {"cell": {"a": 4.208, "b": 5.968, "c": 12.647}, "sites": [["Nb", "2a", 0, 0, 0], ["V", "2d", 0.5, 0, 0.5], ["V", "4i", 0, 0, 0.333], ["V", "4j", 0.5, 0, 0.1688], ["Cr", "4h", 0, 0.242, 0.5], ["Cr", "8l", 0, 0.2538, 0.1696]], "relaxed_in": "r²SCAN", "starting_structure": "a calculated one from the Alexandria database"}, "values": {"magnetic_order": "ferrimagnetic", "kind_of_order_is_decided_in_this_method": true, "net_moment_μB_per_formula_unit": 4.25, "magnetisation_T": 0.31, "site_moments_μB": {"Nb": -0.32, "V1": -1.13, "V2": -1.08, "V3": -1.14, "Cr1": 1.66, "Cr2": 1.76}, "spin_polarisation_at_fermi_level_percent": -72, "list_of_orders": [{"order": "the ground state's order (spins opposed in all of the Cr2–V3 pairs at 2.52 Å, all of the Cr1–V1 pairs at 2.55 Å and none of the Cr2–Cr2 pairs at 2.93 Å)", "energy_meV_per_magnetic_atom": 0}, {"order": "spins opposed in none of the Cr2–V3 pairs at 2.52 Å, all of the Cr1–V1 pairs at 2.55 Å and 2/3 of the Cr2–Cr2 pairs at 2.93 Å (0.6 to 1.1 μB on V and 1.1 to 1.5 μB on Cr)", "energy_meV_per_magnetic_atom": 35}, {"order": "spins opposed in 1/3 of the Cr2–Cr2 pairs at 2.93 Å (no moment on V and 0.4 μB on only 2/3 of the Cr)", "energy_meV_per_magnetic_atom": 60}]}, "ground_state": {"method": "r²SCAN", "program": "dft", "energy_above_hull_meV_per_atom": 80}, "notes_on_the_results": {"notes": ["By their coarse meshes of k-points, the list's energies can be several meV off.", "The polarisation is averaged over about 0.1 eV, and is negative since it favours the minority spin.", "Spins are opposed in all of the Cr2–V3 pairs at 2.52 Å and in all of the Cr1–V1 pairs at 2.55 Å.", "This is the lowest state found from 96 collinear starts. The list's distances and energies, per V or Cr atom, are from rougher runs with fewer k-points, on the structure relaxed from parallel spins. Some spins of a parallel start turned over by themselves, so there is no relaxed parallel state to compare with. The list leaves out the state without moments, which lies at +60."]}}